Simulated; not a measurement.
{"formula": "PdS2", "space_group": "Pbca", "property": "phonon spectrum", "method": {"name": "harmonic phonons by finite displacements in r²SCAN+rVV10", "program": "The DFT code for the forces and phonopy 4.13 for the interpolation, with our own scripts for the force constants and sums", "known_error": "In our tests on crystals that r²SCAN makes metals without moments, the entropy at 298 K was typically 2% from the measured one and at worst 13% too low (13 crystals), the highest optical frequency at Γ, without any longitudinal shift, typically 4% and at worst 14% (14), and the zone's boundary wasn't tested."}, "notes": ["The force constants are from frozen waves at 8 distinct wavevectors, on a superlattice that is at least 10 Å across. The softest waves were calculated again with more k-points.", "The band gap in r²SCAN+rVV10 is too small for Born charges, so the LO–TO splitting is left out near Γ, and the top of each band of modes may be too low. So may the highest frequency, and any gap between the bands may be too wide or not be real.", "The sums over the modes are given whether or not the crystal survives to each temperature, and leave out anharmonicity and thermal expansion.", "The k-points can move a metal's low modes far: in our tests a denser mesh raised one by half in one metal, and made a large imaginary one real in another.", "Its gap is so narrow that its electrons were smeared as a metal's are.", "An instability that the Fermi surface causes between the calculated wavevectors could be missed, as could a weak one to a uniform strain.", "The Debye temperature is that of a Debye spectrum with the same mean frequency, and can lie far from the usual one, which rests on the sound waves.", "The dispersion's lines are in the reciprocal axes of the conventional cell, and run from Γ up to the wave that doubles the primitive cell. A point with * is interpolated, which is least sure for the lowest branches, and can make a real mode imaginary. Without the LO–TO splitting, its longitudinal modes may be too low at ζ = 0, and any interpolated point is less sure.", "Wavevectors q are in the reciprocal axes of the conventional cell."], "caution": "Some of these results are doubtful; see the notes after them.", "structure": {"cell": {"a": 5.479, "b": 5.562, "c": 7.512}, "sites": [["Pd", "4a", 0, 0, 0], ["S", "8c", 0.1049, 0.1104, 0.4175]], "relaxed_in": "r²SCAN+rVV10", "starting_structure": "a measured one from the Crystallography Open Database"}, "values": {"has_imaginary_modes": false, "highest_frequency_cm-1": 479, "optical_frequencies_at_gamma_cm-1": [26, 34, 58, 90, 91, 152, 158, 161, 162, 179, 180, 194, 210, 241, 243, 244, 250, 292, 292, 294, 296, 331, 336, 338, 340, 351, 351, 380, 383, 450, 454, 476, 476], "frequencies_at_zone_boundary_cm-1": {"q = (0, 0, 1/2)": [19, 19, 25, 25, 48, 48, 91, 91, 155, 155, 162, 162, 179, 179, 202, 202, 244, 244, 246, 246, 293, 293, 294, 294, 334, 334, 339, 339, 351, 351, 382, 382, 453, 453, 475, 475], "q = (1/2, 0, 0)": [50, 50, 53, 53, 109, 109, 112, 112, 142, 142, 148, 148, 172, 172, 179, 179, 270, 270, 271, 271, 279, 279, 281, 281, 326, 326, 330, 330, 366, 366, 369, 369, 473, 473, 475, 475], "q = (0, 1/2, 0)": [51, 51, 63, 63, 106, 106, 110, 110, 145, 145, 160, 160, 167, 167, 175, 175, 256, 256, 265, 265, 278, 278, 283, 283, 333, 333, 339, 339, 370, 370, 371, 371, 471, 471, 473, 473], "q = (1/2, 0, 1/2)": [52, 52, 52, 52, 111, 111, 111, 111, 146, 146, 146, 146, 174, 174, 174, 174, 272, 272, 272, 272, 279, 279, 279, 279, 328, 328, 328, 328, 367, 367, 367, 367, 474, 474, 474, 474], "q = (0, 1/2, 1/2)": [59, 59, 59, 59, 108, 108, 108, 108, 153, 153, 153, 153, 170, 170, 170, 170, 261, 261, 261, 261, 281, 281, 281, 281, 336, 336, 336, 336, 370, 370, 370, 370, 472, 472, 472, 472], "q = (1/2, 1/2, 1/2)": [64, 64, 64, 64, 117, 117, 117, 117, 143, 143, 143, 143, 183, 183, 183, 183, 247, 247, 247, 247, 296, 296, 296, 296, 339, 339, 339, 339, 367, 367, 367, 367, 479, 479, 479, 479], "q = (1/2, 1/2, 0)": [64, 64, 64, 64, 118, 118, 118, 118, 143, 143, 143, 143, 183, 183, 183, 183, 247, 247, 247, 247, 295, 295, 295, 295, 339, 339, 339, 339, 366, 366, 366, 366, 479, 479, 479, 479]}, "dispersion_cm-1": {"(ζ, 0, 0)": {"ζ = 0": [0, 0, 0, 26, 34, 58, 90, 91, 152, 158, 161, 162, 179, 180, 194, 210, 241, 243, 244, 250, 292, 292, 294, 296, 331, 336, 338, 340, 351, 351, 380, 383, 450, 454, 476, 476], "ζ = 1/4*": [22, 55, 57, 62, 67, 75, 97, 98, 151, 152, 156, 166, 166, 170, 181, 195, 253, 253, 258, 263, 287, 290, 290, 291, 326, 332, 334, 335, 356, 357, 376, 380, 459, 463, 477, 477], "ζ = 1/2": [50, 50, 53, 53, 109, 109, 112, 112, 142, 142, 148, 148, 172, 172, 179, 179, 270, 270, 271, 271, 279, 279, 281, 281, 326, 326, 330, 330, 366, 366, 369, 369, 473, 473, 475, 475]}, "(0, ζ, 0)": {"ζ = 0": [0, 0, 0, 26, 34, 58, 90, 91, 152, 158, 161, 162, 179, 180, 194, 210, 241, 243, 244, 250, 292, 292, 294, 296, 331, 336, 338, 340, 351, 351, 380, 383, 450, 454, 476, 476], "ζ = 1/4*": [16, 56, 57, 66, 83, 84, 96, 101, 141, 145, 152, 163, 175, 175, 180, 196, 244, 255, 256, 256, 285, 285, 290, 291, 330, 336, 337, 340, 358, 359, 379, 381, 459, 462, 475, 476], "ζ = 1/2": [51, 51, 63, 63, 106, 106, 110, 110, 145, 145, 160, 160, 167, 167, 175, 175, 256, 256, 265, 265, 278, 278, 283, 283, 333, 333, 339, 339, 370, 370, 371, 371, 471, 471, 473, 473]}, "(0, 0, ζ)": {"ζ = 0": [0, 0, 0, 26, 34, 58, 90, 91, 152, 158, 161, 162, 179, 180, 194, 210, 241, 243, 244, 250, 292, 292, 294, 296, 331, 336, 338, 340, 351, 351, 380, 383, 450, 454, 476, 476], "ζ = 1/4*": [11, 14, 24, 29, 32, 57, 91, 91, 153, 157, 161, 162, 179, 179, 196, 207, 243, 243, 244, 249, 292, 293, 294, 295, 332, 336, 338, 340, 351, 351, 381, 383, 451, 454, 475, 475], "ζ = 1/2": [19, 19, 25, 25, 48, 48, 91, 91, 155, 155, 162, 162, 179, 179, 202, 202, 244, 244, 246, 246, 293, 293, 294, 294, 334, 334, 339, 339, 351, 351, 382, 382, 453, 453, 475, 475]}}, "density_of_states": {"bin_width_cm-1": 25, "percent_of_modes": [0, 3, 8, 4, 5, 8, 11, 5, 0, 3, 8, 11, 0, 11, 9, 2, 0, 0, 5, 6]}, "mean_frequency_cm-1": 245, "mean_frequency_by_element_cm-1": {"Pd": 151, "S": 292}, "debye_temperature_of_the_mean_frequency_K": 470, "widest_gap_cm-1": 67, "branch_groups": [{"branches": 16, "range_cm-1": [0, 210], "kinetic_energy_percent": {"Pd": 61, "S": 39}}, {"branches": 8, "range_cm-1": [241, 296], "kinetic_energy_percent": {"S": 86, "Pd": 14}}, {"branches": 4, "range_cm-1": [325, 341], "kinetic_energy_percent": {"S": 83, "Pd": 17}}, {"branches": 4, "range_cm-1": [351, 383], "kinetic_energy_percent": {"S": 90}}, {"branches": 4, "range_cm-1": [450, 479], "kinetic_energy_percent": {"S": 100}}], "zero_point_energy_meV_per_atom": 45.5, "vibrational_free_energy_meV_per_atom": {"50 K": 45, "100 K": 42, "200 K": 28, "298 K": 4, "600 K": -108, "1000 K": -316}, "vibrational_entropy_J_per_K_mol_atoms": {"50 K": 2.9, "100 K": 8.4, "200 K": 18.9, "298 K": 27.1, "600 K": 43.3, "1000 K": 55.7}, "isochoric_heat_capacity_J_per_K_mol_atoms": {"50 K": 5.0, "100 K": 11.3, "200 K": 18.9, "298 K": 21.8, "600 K": 24.1, "1000 K": 24.6}, "isochoric_specific_heat_at_298_K_J_per_g_K": 0.383, "mean_on_site_force_constant_N_per_m": {"Pd": 193, "S": 187}, "rms_displacement_along_one_axis_at_298_K_Å": {"Pd": 0.103, "S": 0.102}, "rms_displacement_along_one_axis_at_0_K_Å": {"Pd": 0.04, "S": 0.05}, "rms_displacement_by_axis_at_298_K_Å": {"Pd": {"a": 0.072, "b": 0.072, "c": 0.146}, "S": {"a": 0.082, "b": 0.08, "c": 0.134}}}, "measured": ["Measured: heat capacity 15.748 cal/(mol K) (298 K).", "Measured: heat capacity 15.748 cal/(mol K), or 21.963 J/(K·mol of atoms) (298 K).", "Measured: heat capacity 65.9 J/(mol K) (298.15 K).", "Measured on PdS2 (Pbca): highest zone-centre phonon 482 cm⁻¹ (film, 10 nm, polarized Raman).", "Measured: standard entropy 79 J/(mol K) (298 K).", "Measured: standard entropy 80 J/(mol K) (298 K).", "Measured: standard entropy 19 cal/(mol K) (298 K)."], "ground_state": {"method": "r²SCAN+rVV10", "program": "dft", "energy_above_hull_meV_per_atom": 0, "magnetic_order": "none"}, "notes_on_the_results": {"notes": ["The zone's boundary is listed only where a wave doubles the cell. The softest mode there has 63% of its kinetic energy on Pd and 37% on S, and moves the atoms mostly along b.", "The displacements are rough, since they rest on long waves that slide layers, chains or molecules past one another.", "It's calculated as a metal, without LO–TO splitting, so if the real crystal has a gap, the top of each band of modes may be too low.", "The remaining notes are on the crystal's structure and ground state.", "Learned potentials relaxed some other structures of this formula and put them higher, and DFT didn't calculate them, so one may still be lower.", "In r²SCAN+rVV10, a gap as narrow as this crystal's is often half the real one, or less."]}, "run_times": {"this_property": ["r²SCAN+rVV10 single point, 55 runs: from 7 s (12 atoms, 256 k-points) to 3.5 min (24 atoms, 288 k-points) on 16 vCPUs, summing to 78 min.", "phonopy, phonon spectrum and thermal properties from given force constants (12 atoms): 1 s on 4 vCPUs (AMD EPYC).", "phonopy, phonon density of states from given force constants (12 atoms): 1 s on 4 vCPUs (AMD EPYC).", "phonopy, phonon dispersion from given force constants (12 atoms): 1 s on 4 vCPUs (AMD EPYC).", "Together these used 21 vCPU-hours."]}}